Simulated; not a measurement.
{"formula": "HfB", "space_group": "Pnma", "property": "shifts of the vibrations at Γ with pressure", "method": {"name": "harmonic modes at Γ, from force constants by perturbation theory in r²SCAN, in cells with 2% less and more volume, with the shape and atoms relaxed", "program": "The DFT code, with our own scripts for the modes and their slopes", "known_error": "In our only test on a metal, Sb, the slope was nearly twice the measured one, while in 14 insulators without moments, half of 62 measured slopes, all under 10 cm⁻¹ per GPa, were met within 0.4."}, "notes": ["A Grüneisen parameter is −d ln ν/d ln V, and a slope is that times the frequency over the bulk modulus, both at zero pressure and 0 K.", "In our tests, two codes' Grüneisen parameters differed by up to 0.15 for lines above 170 cm⁻¹, and mostly by up to 0.4 for those from 90 to 150, and none under 90 was compared. For a line near 90 cm⁻¹ that pressure softens fast, they were −5.9 and −4.4.", "In our tests on 20 non-magnetic metals in r²SCAN, 1.5 times the k-points along each axis changed the highest line's Grüneisen parameter by 3% or less in 18, and by 10 and 14% in the other two.", "The k-points can move a metal's low modes far: in our tests a denser mesh raised one by half in one metal, and made a large imaginary one real in another.", "The values leave out spin–orbit coupling."], "caution": "Some of these results are doubtful; see the notes after them.", "structure": {"cell": {"a": 6.522, "b": 3.218, "c": 4.921}, "sites": [["Hf", "4c", 0.1779, 0.25, 0.1253], ["B", "4c", 0.0292, 0.25, 0.5944]], "relaxed_in": "r²SCAN", "starting_structure": "a calculated one from the Alexandria database"}, "values": {"highest_mode_slope_cm-1_per_GPa": 4.0, "highest_mode_gruneisen_parameter": 1.25, "least_gruneisen_parameter_of_modes_from_50_cm-1": 1.1, "modes": [{"frequency_cm-1": 129, "symmetry": "B1u", "allowed_in": "infrared", "gruneisen_parameter": 1.2, "slope_cm-1_per_GPa": 0.8, "kinetic_energy_and_motion": "Hf 96%"}, {"frequency_cm-1": 136, "symmetry": "Ag", "allowed_in": "Raman", "gruneisen_parameter": 1.5, "slope_cm-1_per_GPa": 1.0, "kinetic_energy_and_motion": "Hf 100%"}, {"frequency_cm-1": 141, "symmetry": "B3g", "allowed_in": "Raman", "gruneisen_parameter": 1.1, "slope_cm-1_per_GPa": 0.8, "kinetic_energy_and_motion": "Hf 100%"}, {"frequency_cm-1": 154, "symmetry": "Au", "allowed_in": "neither Raman nor infrared", "gruneisen_parameter": 1.1, "slope_cm-1_per_GPa": 0.8, "kinetic_energy_and_motion": "Hf 100%"}, {"frequency_cm-1": 159, "symmetry": "B3u", "allowed_in": "infrared", "gruneisen_parameter": 1.3, "slope_cm-1_per_GPa": 1.0, "kinetic_energy_and_motion": "Hf 98%"}, {"frequency_cm-1": 165, "symmetry": "Ag", "allowed_in": "Raman", "gruneisen_parameter": 1.6, "slope_cm-1_per_GPa": 1.3, "kinetic_energy_and_motion": "Hf 100%"}, {"frequency_cm-1": 167, "symmetry": "B1g", "allowed_in": "Raman", "gruneisen_parameter": 1.1, "slope_cm-1_per_GPa": 0.9, "kinetic_energy_and_motion": "Hf 100%"}, {"frequency_cm-1": 171, "symmetry": "B2g", "allowed_in": "Raman", "gruneisen_parameter": 1.91, "slope_cm-1_per_GPa": 1.6, "kinetic_energy_and_motion": "Hf 100%"}, {"frequency_cm-1": 181, "symmetry": "B2g", "allowed_in": "Raman", "gruneisen_parameter": 1.54, "slope_cm-1_per_GPa": 1.4, "kinetic_energy_and_motion": "Hf 100%"}, {"frequency_cm-1": 411, "symmetry": "B1u", "allowed_in": "infrared", "gruneisen_parameter": 1.73, "slope_cm-1_per_GPa": 3.5, "kinetic_energy_and_motion": "B 92%"}, {"frequency_cm-1": 415, "symmetry": "B3u", "allowed_in": "infrared", "gruneisen_parameter": 1.71, "slope_cm-1_per_GPa": 3.5, "kinetic_energy_and_motion": "B 98%"}, {"frequency_cm-1": 445, "symmetry": "Au", "allowed_in": "neither Raman nor infrared", "gruneisen_parameter": 1.3, "slope_cm-1_per_GPa": 2.9, "kinetic_energy_and_motion": "B 100%"}, {"frequency_cm-1": 451, "symmetry": "B2u", "allowed_in": "infrared", "gruneisen_parameter": 1.32, "slope_cm-1_per_GPa": 3.0, "kinetic_energy_and_motion": "B 94%"}, {"frequency_cm-1": 483, "symmetry": "B3u", "allowed_in": "infrared", "gruneisen_parameter": 1.51, "slope_cm-1_per_GPa": 3.6, "kinetic_energy_and_motion": "B 94%"}, {"frequency_cm-1": 542, "symmetry": "B1u", "allowed_in": "infrared", "gruneisen_parameter": 1.4, "slope_cm-1_per_GPa": 3.8, "kinetic_energy_and_motion": "B 99%"}, {"frequency_cm-1": 552, "symmetry": "Ag", "allowed_in": "Raman", "gruneisen_parameter": 1.38, "slope_cm-1_per_GPa": 3.8, "kinetic_energy_and_motion": "B 100%"}, {"frequency_cm-1": 568, "symmetry": "B2g", "allowed_in": "Raman", "gruneisen_parameter": 1.31, "slope_cm-1_per_GPa": 3.7, "kinetic_energy_and_motion": "B 100%"}, {"frequency_cm-1": 569, "symmetry": "Ag", "allowed_in": "Raman", "gruneisen_parameter": 1.29, "slope_cm-1_per_GPa": 3.6, "kinetic_energy_and_motion": "B 100%; stretches B–B"}, {"frequency_cm-1": 599, "symmetry": "B2g", "allowed_in": "Raman", "gruneisen_parameter": 1.23, "slope_cm-1_per_GPa": 3.6, "kinetic_energy_and_motion": "B 100%"}, {"frequency_cm-1": 619, "symmetry": "B1g", "allowed_in": "Raman", "gruneisen_parameter": 1.26, "slope_cm-1_per_GPa": 3.9, "kinetic_energy_and_motion": "B 100%; stretches B–B"}, {"frequency_cm-1": 646, "symmetry": "B3g", "allowed_in": "Raman", "gruneisen_parameter": 1.25, "slope_cm-1_per_GPa": 4.0, "kinetic_energy_and_motion": "B 100%; stretches B–B"}], "bulk_modulus_GPa": 202, "percent_change_of_axes_for_1_percent_of_volume": {"a": 0.31, "b": 0.28, "c": 0.4}}, "ground_state": {"method": "r²SCAN", "program": "dft", "energy_above_hull_meV_per_atom": 14, "magnetic_order": "none"}, "notes_on_the_results": {"notes": ["If it's really a metal, free electrons largely hide the infrared lines.", "A separate calculation of its harmonic spectrum, by frozen waves, found no imaginary mode at its own wavevectors."]}, "run_times": {"this_property": ["r²SCAN relaxation in a fixed cell, 6 runs (8 atoms, 864 k-points): from 11 s (2 steps) to 32 s (4 steps) on 16 vCPUs (Intel Xeon), summing to 2.0 min.", "r²SCAN DFPT Γ-point phonons with their ground state, 3 runs (8 atoms, 864 k-points): 5.7 to 10 min each on 16 vCPUs (Intel Xeon), summing to 25 min.", "Together these used 7.3 vCPU-hours."]}}